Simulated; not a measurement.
{"formula": "LiRhGeO4", "space_group": "Imma", "property": "spin–orbit splittings at the band edges", "method": {"name": "r²SCAN with spin–orbit coupling", "program": "dft", "known_error": "In our tests on 11 semiconductors with no atom heavier than tellurium, r²SCAN's split-off energies were typically 5% under the measured ones (in Carrier and Wei, arXiv:cond-mat/0403409), while its gaps are usually too narrow, and its spin splittings have had only one test against measurement (Sakano et al., arXiv:1205.3005)."}, "notes": ["The bands, and so the gap, were made self-consistent with spin–orbit coupling, with no atom moved.", "The crystal has an inversion, which with time reversal keeps every level twofold, so no band's spins are split.", "Coordinates of k are in the reciprocal axes of the conventional cell.", "The remaining notes are on the crystal's structure and ground state.", "In our tests on compounds of Rh, Ir, Pd, Pt or Au with oxygen or a halogen, the gap in r²SCAN was typically 30 to 50% narrower than HSE06's, which may itself be too wide."], "values": {"r²SCAN_gap_without_the_coupling_eV": 2.11, "r²SCAN_gap_with_the_coupling_eV": 2.1, "valence_top_at": "near k = (0.5, 0.38, 0.46)", "conduction_bottom_at": "zone-boundary point k = (0, 0, 1)", "valence_spin_splitting_meV": 0, "valence_spin_splitting_coefficient_α_eV_Å": 0, "conduction_spin_splitting_meV": 0, "conduction_spin_splitting_coefficient_α_eV_Å": 0}, "structure": {"cell": {"a": 5.756, "b": 6.047, "c": 8.353}, "sites": [["Li", "4e", 0, 0.25, 0.6229], ["Rh", "4a", 0, 0, 0], ["Ge", "4c", 0.25, 0.25, 0.25], ["O", "8h", 0, 0.0354, 0.2441], ["O", "8i", 0.2343, 0.25, 0.0254]], "relaxed_in": "r²SCAN", "starting_structure": "a calculated one from the Materials Project"}, "ground_state": {"method": "r²SCAN", "program": "dft", "energy_above_hull_meV_per_atom": 0, "magnetic_order": "none"}, "notes_on_the_results": {"notes": ["Without the coupling, neither edge is a threefold level that lies clear of the other bands, so no split-off energy is given."]}, "run_times": {"this_property": ["r²SCAN+SOC single point with band energies (14 atoms, 4×4×4 k-mesh, with a search for the band edges over many further k-points): 7 s on 16 vCPUs (AMD EPYC)."]}}